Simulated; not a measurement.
{"fragment": "CCHCHC", "formula": "C4H2", "covered_by": "O*, 6 in the cell, or 5.8 a nm²", "face": "Ir(111)", "about": "Part of a network of reactions for the thermal atomic layer deposition of Ir on itself. The slab was cut from the crystal at rev-vdW-DF2's lattice (a = 3.859 Å), and is 11.1 Å thick, with its lowest 67% of atoms held. In rev-vdW-DF2's tests of this slab with Cl, CO and an adatom, a finer k-mesh than the energies' moved an energy of adsorption by up to 0.02 eV (1.0%), a wider cell (where the site was the same) by 0.05 eV (2.3%), and more held layers by 0.06 eV (2.9%), where the percentages are of those energies' mean size.", "method": "Plane-wave PAW DFT in our DFT code. rev-vdW-DF2 made the structures and vibrations, from starts that learned potentials proposed, and r²SCAN+rVV10, optB88-vdW and RPBE are single points on those structures. optB88-vdW is close kin to rev-vdW-DF2, so their agreement shows little. RPBE has no dispersion, so it binds large fragments too weakly, to the slab and to each other. A star marks what is adsorbed. Energies are electronic, with no zero-point energy unless they say so. PET-MAD ran with D3 dispersion. The slab is Ir96, with its lowest 64 atoms held, in a cell of 1.03 nm² by 27.5 Å, with a dipole correction. Its k-mesh is 2×2 shifted for structures and 3×3 shifted for energies, which are extrapolated from a Gaussian smearing of 0.2 eV. Each energy had a search for lower electronic states. rev-vdW-DF2's also tested for a magnet, and the other methods have spin only where it found one. In a bond or a structure the slab's atoms are marked (s) and the layer's (l), and z is from the slab's highest atom under the layer alone. Atoms count as bonded within 1.22 times the sum of their covalent radii plus 0.1 Å, and hollows of different stacking aren't told apart. Wavenumbers are with the slab held still, so by the reduced mass the stretch of a bond to one of its atoms is too low, by up to about half where that atom is much the lighter. The layer is held still too, so the stretch of a heavy atom's bond to one of its light atoms can be several times too low. The layer's copies are spectators, and whatever the equation names is added to them. Every structure has that same count, which stay whole on the slab but are arranged anew, and its energy is taken against the layer alone, as its own search arranged it, which needn't be the lowest way. What is added can squeeze the spectators into the rest of a small cell, which can cost more than on a wide face at this coverage. Only a metal atom that is added, bare or in a complex, may bond to spectators, and not if one of its ligands is their like. Any other bond to one counts as another species, and so as another step. Whether such a layer would form, or last at a process's temperature, isn't tested here.", "the_layer_alone_in_rev-vdW-DF2": {"copies_by_their_bonds": {"O to 3 Ir": 6}}, "known_errors": ["Against 9 binding energies of H, O and small molecules on Ru, Rh and Ir, derived from measurements, the mean absolute error was 0.33 eV (29% of the mean size) in rev-vdW-DF2, 0.49 (43%) in r²SCAN+rVV10, 0.33 (29%) in optB88-vdW and 0.29 (25%) in RPBE. In rev-vdW-DF2, all of them were too strong. RPBE's error is mostly that of NH₃ and two alkanes, which it binds too weakly or not at all. In rev-vdW-DF2, 7 differences between them of over 0.2 eV (0.61 on average) were 25% off, and 100% had the right sign. So rev-vdW-DF2 missed our pass mark (0.2 eV and 25%, with differences under 50% off and 85% right in sign). Trends between faces are barely tested. No measured case had a halogen, a precursor or a large ligand, or was on Mo or a compound.", "That check is of clean faces. Among spectators only two values were checked, water's binding among O on Ru and CO's barrier to burning among O on Rh (with 0.44 of a layer, against the measured 0.5), and the mean absolute error was 0.18 eV (20% of the mean size) in rev-vdW-DF2, 0.33 (37%) in r²SCAN+rVV10, 0.18 (21%) in optB88-vdW and 0.27 (30%) in RPBE. These are too few for a pass.", "A lower arrangement may exist. A fragment that is no step's reactant has seldom had such a start.", "Of 161 random states and tops on covered faces, a search twice as long from another seed found one lower by over 0.1 eV for 29 (18%), by 1.12 eV at most, and only a higher one for 25. It found one for 1 of the 2 that had none.", "In 14 random cases with no spin in the narrower cells, VASP's r²SCAN+rVV10 gave the saddles' heights over their two ends within 0.008 eV of this program's on average (1.0% of their mean size), and 0.04 eV at worst."], "search": "The learned potential PET-MAD relaxed 72 starts, and then 32 changes to the lowest. Some were set aside, as it broke up (8 starts); it bonded to a spectator (8 starts). Another learned potential relaxed the lowest again. DFT relaxed 5 of the proposed structures.", "reaction": "4 CH4(g) → CCHCHC* + 7 H2(g)", "its_energy_eV": {"covered": {"rev-vdW-DF2": 4.81, "r²SCAN+rVV10": 5.13, "optB88-vdW": 5.06, "RPBE": 6.31, "range": "1.50 eV, 28% of their mean size (0.32 eV without RPBE)", "signs": "agree"}, "clean": {"rev-vdW-DF2": 3.77, "r²SCAN+rVV10": 4.08, "optB88-vdW": 3.99, "RPBE": 5.19}}, "rise_from_the_clean_face_eV": {"rev-vdW-DF2": 1.04, "r²SCAN+rVV10": 1.05, "optB88-vdW": 1.07, "RPBE": 1.12, "range": "0.08 eV, 7% of their mean size (0.03 eV without RPBE)", "signs": "agree"}, "in_rev-vdW-DF2": {"bonded": "C to 3 Ir (×2); C to 1 Ir (×2)", "bonded_on_the_clean_face": "C to 3 Ir (×2); C to 1 Ir (×2)", "bonds_to_the_slab_Å": {"C1–Ir(s)": [2.0, 2.02, 2.09], "C2–Ir(s)": [2.29], "C4–Ir(s)": [2.33], "C6–Ir(s)": [2.0, 2.01, 2.08]}, "own_bonds_Å": {"C1–C2": 1.43, "C2–H3": 1.09, "C2–C4": 1.48, "C4–H5": 1.09, "C4–C6": 1.43}, "bader_charge_e": -0.59, "bader_charges_e": {"C1": -0.36, "C2": -0.04, "H3": 0.1, "C4": -0.03, "H5": 0.1, "C6": -0.35}, "work_function_eV": {"the_layer_alone": 6.13, "with_it": 5.49}, "wavenumbers_cm-1": "220 276 383 405 484 530 548 603 761 786 845 951 1116 1163 1253 1330 3072 3086", "to_the_nearest_spectators_Å": ["C6–O(l) 3.26", "C2–O(l) 3.93", "C6–O(l) 4.09"], "structure_Å": "C1 0.00 0.00 1.20; C2 -1.16 -0.04 2.04; H3 -1.33 -0.80 2.80; C4 -1.91 1.24 2.06; H5 -2.64 1.46 2.84; C6 -1.33 2.23 1.20; Ir(s) -1.42 -0.83 -0.09; Ir(s) 0.04 1.55 -0.10; Ir(s) 1.35 -0.82 -0.03; Ir(s) -2.81 1.50 -0.07; Ir(s) -1.36 3.85 0.04; O(l) -1.34 5.49 1.24; O(l) -1.43 -3.88 1.25; O(l) 2.65 3.14 1.26"}, "run_times": ["a search for a fragment's layers with the learned potential PET-MAD (114 atoms): 1,346 s on 16 vCPUs (AMD EPYC).", "anneals by molecular dynamics, and relaxations with a learned potential, and not DFT (102 atoms): 136 s on one shared H100.", "relaxations with a learned potential, and not DFT, 2 runs (102 to 108 atoms): 1 to 2 s each on one shared H100.", "rev-vdW-DF2 relaxation of a slab in our DFT code, 9 runs (102 to 108 atoms): 75 to 287 s each on 16 vCPUs (AMD EPYC, Intel Xeon).", "rev-vdW-DF2 single point on a slab in our DFT code, with a search for lower electronic states, 4 runs (102 to 108 atoms): 43 to 1,159 s each on 16 vCPUs (AMD EPYC, Intel Xeon).", "a search for a fragment's poses with the learned potential PET-MAD (102 atoms): 221 s on 16 vCPUs (AMD EPYC).", "a search for a fragment's poses among spectators with the learned potential PET-MAD (108 atoms): 472 s on 16 vCPUs (Intel Xeon).", "r²SCAN+rVV10 single point on a slab in our DFT code, with a search for lower electronic states, 2 runs (102 to 108 atoms): 228 to 284 s each on 16 vCPUs (AMD EPYC).", "optB88-vdW single point on a slab in our DFT code, with a search for lower electronic states, 2 runs (102 to 108 atoms): 60 to 91 s each on 16 vCPUs (AMD EPYC).", "RPBE single point on a slab in our DFT code, with a search for lower electronic states, 2 runs (102 to 108 atoms): 61 to 95 s each on 16 vCPUs (AMD EPYC).", "rev-vdW-DF2 force constants of an adsorbate by finite differences in our DFT code (108 atoms): 2,743 s on 16 vCPUs (Intel Xeon)."]}